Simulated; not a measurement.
{"formula": "NaCa2SbCl8", "space_group": "P2/m", "property": "band gap", "method": {"name": "HSE06, without phonons or spin–orbit coupling, but for the values that name the coupling", "program": "dft", "known_error": "In our tests on 31 oxides and halides of Zn, Cd, Ga, In, Ge, Sn or Sb, HSE06's gap was nearly always narrower than the measured one, by 0.55 eV on average."}, "notes": ["The change that spin–orbit coupling makes to the gap is from HSE06 made self-consistent with it.", "Coordinates of k are in the reciprocal axes of the conventional cell."], "structure": {"cell": {"a": 6.12, "b": 8.231, "c": 6.445, "beta": 90.32}, "sites": [["Na", "1a", 0, 0, 0], ["Ca", "2l", 0.5, 0.2414, 0.5], ["Sb", "1b", 0, 0.5, 0], ["Cl", "2m", 0.2623, 0, 0.3396], ["Cl", "2n", 0.2547, 0.5, 0.3431], ["Cl", "4o", 0.24, 0.2625, 0.8446]], "relaxed_in": "r²SCAN+rVV10", "starting_structure": "a calculated one from the Alexandria database"}, "values": {"band_gap_eV": 3.86, "gap_type": "direct", "valence_top_at": "zone-boundary point k = (0.5, 0.5, 0)", "conduction_bottom_at": "zone-boundary point k = (0.5, 0.5, 0)", "least_direct_gap_eV": 3.86, "band_gap_with_spin_orbit_eV": 3.73, "gap_type_with_spin_orbit": "indirect, but nearly direct", "least_direct_gap_with_spin_orbit_eV": 3.75}, "ground_state": {"method": "r²SCAN+rVV10", "program": "dft", "energy_above_hull_meV_per_atom": 42, "band_gap_eV": 3.29, "band_gap_with_spin_orbit_eV": 3.17, "magnetic_order": "none"}, "run_times": {"this_property": ["HSE06 single point with band energies, 2 runs (12 atoms): 6 s (12 k-points, bands at 2 k-points) and 29 s (3×3×3 k-mesh, bands at 9 k-points) on 16 vCPUs.", "HSE06+SOC single point with band energies (12 atoms, 12 k-points, bands at 2 k-points): 94 s on 16 vCPUs (Intel Xeon).", "Together these used 34 vCPU-minutes."]}}